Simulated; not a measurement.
{"material": "amorphous SiO₂/largely crystalline HfO₂ with an oxide layer of 75% Pm and 25% W", "family": "dipole layers between amorphous silica and largely crystalline hafnia", "design": {"dopant": "W", "codopant": "Pm", "share": 75}, "added_cations_1e14_per_cm2": {"Pm": 5.44, "W": 1.81}, "method": "Learned potentials made this structure. NEP89 quenched the two films, and PET-MAD relaxed them, and then, with every mass set to 25 u, melted the middle of the stack at 5000 K, held it at 3200 K for 4.5 ps, cooled it to 1400 K in 9 ps and then to 100 K, and relaxed it. r²SCAN in our DFT code at 500 eV (PAW, Γ point, dipole correction) then relaxed it for up to 12 steps, towards 0.12 eV/Å. Atoms tagged 0 stayed where the potentials put them, and those tagged 2 moved as one body. The undoped stacks' and crystalline oxides' values were calculated beforehand in our DFT code, with the same PAW files. A threshold shift is the vacuum step of a blank, which is the same stack with a layer of HfO₂, less this stack's. The learned potential is poor for open 4f shells, so it melted La in place of Pm, and only the DFT relaxation tells the two apart. There Pm is trivalent, with its 4f electrons held in the core, so their levels are left out of the gap.", "check_against_measurements": "This method missed its check: for six elements, differences between mean shifts were 0.32 V off, where 0.25 was allowed and predicting no change gives 0.44. That supports a large change's direction, and not its size. The other quantities are unchecked. No measured shift was compared for Pm. No measured shift was compared for W.", "limits": "There is no silicon channel, gate metal or fixed charge, and the layer was put at the interface by hand. The potentials have no explicit long-range electrostatics. PET-MAD's energies favour large dipoles more than r²SCAN's do, so it probably exaggerates differences between layers. The slab's free faces can set its gap. The melt's height is fixed by an assumed volume for each oxide, which the added thickness mostly repeats.", "note": "This is one small glass. Its step scatters from glass to glass by 0.6 to 1.2 V, depending on the layer, so only the mean of many is a prediction. A state's shares are as our DFT code divides it among the atoms, and another division would give other shares.", "caution": "Some of these results are doubtful; see the notes after them.", "zero_of_the_shifts": "The blank only adds HfO₂ to HfO₂, which should shift nothing, yet its vacuum step lies 0.26 ± 0.05 V from that of the stack with no layer, for an unknown cause. So the zero of these shifts is unsure by about that much, and those from the blank were mostly more negative than the measured ones.", "threshold_shift_of_all_cells_V": {"mean": -0.418, "standard_error": 0.075, "cells": 128, "mean_from_the_stack_with_no_layer": -0.153}, "r2SCAN": {"vacuum_step_hafnia_less_silica_eV": -1.025, "slab_gap_eV": 3.206, "highest_filled_state_shares": {"O": 0.95, "Si": 0.0, "Hf": 0.05, "Pm": 0.0, "W": 0.0}, "lowest_empty_state_shares": {"O": 0.36, "Si": 0.0, "Hf": 0.03, "Pm": 0.02, "W": 0.58}, "threshold_shift_V": -0.252, "largest_force_left_eV_per_angstrom": 0.093, "dopants": {"Pm": {"effective_coordination_number": 5.99, "oxygen_bond_angstrom": 2.401, "share_of_its_oxygens_on_Si": 0.63, "share_of_its_oxygens_on_Hf": 0.4}, "W": {"effective_coordination_number": 5.07, "oxygen_bond_angstrom": 1.879, "share_of_its_oxygens_on_Si": 0.09, "share_of_its_oxygens_on_Hf": 0.64}}, "Si_O_Si_bridges": 40, "oxygens_on_one_Si": 16, "O_O_bonds": 0}, "structure_from_the_learned_potentials": {"cell_angstrom": [10.5, 10.5, 30.0], "elements": "O O O O O O Si O Si Si Si O O O O O Si Si Si O O O O O O Si Si Si O O O Si O O O O Si O O O O Si O O O O Si Si O O Si Si O O Si O O O O O Si Si Si Si O O O Si O O O Si O O Hf O O Hf Hf Hf O O O Hf O O O O Hf O O O Hf O O Hf O O O O Hf O Hf O O Hf O O O O O O Hf Hf Hf O Hf Hf O O O Hf Hf O Hf O O O Hf O Hf O O O O O O O O Hf Hf O O Hf O Pm O Pm O O O O O O O O O W O O Pm Pm Pm W O O Pm", "tags": "01000110010010111010110110011101111010000110111101110000110000011010101022221112112112212212212122211122122221112211111112221112121121212122221111111111111111111111111", "positions_angstrom": [[2.609, 7.785, 8.438], [6.501, 4.174, 14.32], [5.663, 5.964, 8.655], [4.306, 8.141, 6.49], [8.296, 1.01, 6.327], [3.031, 6.065, 12.005], [1.334, 1.758, 13.714], [8.242, 5.737, 7.65], [5.286, 4.387, 8.589], [10.169, 3.896, 12.085], [10.488, 8.053, 6.604], [6.395, 3.799, 7.58], [4.201, 2.953, 12.48], [2.153, 3.563, 5.87], [5.236, 3.696, 10.032], [1.344, 9.728, 9.615], [1.662, 5.796, 11.199], [8.825, 5.439, 6.164], [1.284, 8.16, 9.237], [3.838, 4.085, 7.927], [4.947, 1.15, 10.544], [7.734, 7.263, 12.633], [0.274, 1.742, 6.16], [5.341, 7.359, 11.346], [0.614, 4.087, 16.904], [6.728, 1.001, 6.657], [0.624, 3.317, 6.404], [1.986, 7.617, 16.402], [7.622, 6.87, 10.007], [10.124, 0.269, 11.096], [6.477, 1.127, 8.285], [5.819, 0.207, 9.468], [0.566, 2.676, 12.617], [6.988, 10.124, 10.395], [6.706, 5.119, 11.783], [6.797, 8.0, 7.674], [0.809, 3.454, 9.524], [1.538, 8.068, 6.086], [9.853, 0.628, 8.355], [2.889, 5.972, 6.415], [6.051, 10.086, 6.233], [7.826, 8.398, 13.8], [1.825, 4.62, 10.09], [4.785, 4.361, 5.51], [3.389, 8.615, 12.742], [9.974, 3.65, 10.473], [5.159, 2.634, 11.246], [0.339, 0.533, 9.677], [9.567, 6.902, 5.866], [0.496, 5.307, 12.242], [4.172, 7.219, 12.489], [6.831, 6.696, 11.432], [9.976, 4.324, 5.834], [4.895, 9.647, 8.555], [7.15, 6.618, 8.468], [6.222, 2.207, 5.673], [2.356, 0.698, 13.033], [1.184, 7.278, 10.623], [7.487, 4.775, 5.401], [0.604, 3.731, 7.959], [3.409, 4.463, 6.393], [5.507, 8.925, 7.236], [6.265, 3.812, 5.959], [7.137, 3.999, 12.866], [0.279, 0.69, 14.353], [0.049, 7.833, 8.256], [1.248, 1.898, 9.691], [2.859, 7.511, 6.855], [6.672, 9.514, 13.432], [9.984, 9.557, 6.255], [6.69, 2.602, 12.0], [9.77, 0.587, 6.748], [8.905, 3.58, 22.585], [1.912, 8.832, 22.592], [7.156, 10.245, 23.07], [3.656, 1.186, 24.599], [0.127, 1.402, 17.107], [10.425, 5.575, 18.822], [5.376, 3.53, 20.478], [5.407, 2.332, 24.173], [5.535, 4.238, 18.637], [2.806, 6.393, 15.789], [3.661, 8.877, 24.55], [1.609, 8.436, 19.307], [5.417, 1.188, 17.776], [1.908, 6.11, 22.782], [7.158, 6.436, 24.594], [1.88, 2.348, 18.617], [7.157, 4.995, 23.069], [1.908, 3.582, 22.588], [10.389, 4.815, 20.854], [5.41, 3.578, 22.586], [3.657, 10.244, 23.074], [8.398, 10.488, 15.662], [8.907, 8.829, 22.588], [3.8, 10.443, 17.687], [0.159, 6.436, 24.596], [5.406, 0.858, 22.784], [7.158, 1.187, 24.595], [0.273, 9.796, 20.769], [7.384, 7.607, 17.265], [1.846, 4.901, 19.152], [8.906, 2.333, 24.17], [3.659, 3.627, 24.544], [3.605, 7.683, 19.914], [1.91, 7.581, 24.174], [1.908, 0.859, 22.784], [0.157, 1.187, 24.597], [3.659, 6.434, 24.595], [7.153, 7.762, 19.543], [7.05, 2.199, 20.289], [3.786, 2.297, 20.447], [0.157, 10.246, 23.073], [3.658, 4.995, 23.068], [0.425, 0.778, 19.116], [2.651, 0.982, 16.479], [8.84, 3.38, 20.561], [8.967, 8.89, 20.433], [1.23, 6.986, 17.766], [3.749, 4.794, 20.955], [7.102, 9.844, 21.004], [5.408, 7.582, 24.17], [1.908, 2.332, 24.172], [0.157, 8.878, 24.548], [5.469, 8.338, 20.489], [1.094, 8.599, 15.416], [7.192, 4.657, 21.016], [8.907, 0.856, 22.782], [2.115, 3.406, 20.463], [5.406, 8.83, 22.585], [6.836, 0.535, 19.235], [10.301, 7.398, 19.875], [5.408, 6.107, 22.78], [0.221, 9.415, 17.969], [7.155, 8.878, 24.545], [2.299, 10.341, 19.202], [7.158, 3.629, 24.546], [7.613, 1.847, 17.338], [0.154, 3.629, 24.543], [0.157, 4.997, 23.07], [8.908, 7.582, 24.173], [8.908, 6.108, 22.782], [8.856, 0.143, 19.353], [10.331, 10.227, 16.122], [7.792, 7.838, 15.302], [8.078, 0.476, 12.144], [4.813, 6.542, 13.77], [0.991, 9.236, 12.829], [3.375, 3.77, 16.733], [1.936, 2.811, 14.784], [7.059, 9.626, 17.61], [8.776, 3.867, 12.888], [9.049, 4.021, 18.717], [8.81, 6.294, 17.591], [9.245, 9.133, 13.387], [5.95, 6.345, 17.076], [2.993, 8.551, 17.361], [6.746, 0.611, 16.286], [6.253, 1.479, 14.795], [0.142, 2.217, 20.513], [3.826, 5.806, 18.165], [4.533, 0.056, 13.789], [4.031, 4.569, 14.362], [1.842, 2.822, 16.813], [5.072, 10.022, 15.976], [5.038, 9.934, 19.502], [7.324, 4.284, 17.145]]}, "structure_after_r2SCAN": {"cell_angstrom": [10.5, 10.5, 30.0], "elements": "O O O O O O Si O Si Si Si O O O O O Si Si Si O O O O O O Si Si Si O O O Si O O O O Si O O O O Si O O O O Si Si O O Si Si O O Si O O O O O Si Si Si Si O O O Si O O O Si O O Hf O O Hf Hf Hf O O O Hf O O O O Hf O O O Hf O O Hf O O O O Hf O Hf O O Hf O O O O O O Hf Hf Hf O Hf Hf O O O Hf Hf O Hf O O O Hf O Hf O O O O O O O O Hf Hf O O Hf O Pm O Pm O O O O O O O O O W O O Pm Pm Pm W O O Pm", "tags": "01000110010010111010110110011101111010000110111101110000110000011010101022221112112112212212212122211122122221112211111112221112121121212122221111111111111111111111111", "positions_angstrom": [[2.609, 7.785, 8.438], [6.434, 4.11, 14.202], [5.663, 5.964, 8.655], [4.306, 8.141, 6.49], [8.296, 1.01, 6.327], [3.022, 5.946, 11.964], [1.325, 1.69, 13.295], [8.242, 5.737, 7.65], [5.286, 4.387, 8.589], [10.078, 3.91, 11.954], [10.488, 8.053, 6.604], [6.395, 3.799, 7.58], [4.179, 2.927, 12.378], [2.153, 3.563, 5.87], [5.212, 3.635, 9.977], [1.299, 9.703, 9.691], [1.625, 5.755, 11.185], [8.825, 5.439, 6.164], [1.28, 8.148, 9.237], [3.838, 4.085, 7.927], [4.892, 1.083, 10.534], [7.744, 7.035, 12.58], [0.274, 1.742, 6.16], [5.329, 7.294, 11.201], [0.505, 4.038, 16.364], [6.728, 1.001, 6.657], [0.624, 3.317, 6.404], [1.875, 7.529, 15.833], [7.658, 6.846, 9.982], [10.046, 0.31, 11.059], [6.477, 1.127, 8.285], [5.845, 0.19, 9.47], [0.489, 2.642, 12.292], [7.006, 10.18, 10.426], [6.636, 5.028, 11.648], [6.797, 8.0, 7.674], [0.766, 3.448, 9.512], [1.538, 8.068, 6.086], [9.853, 0.628, 8.355], [2.889, 5.972, 6.415], [6.051, 10.086, 6.233], [7.893, 8.338, 13.515], [1.797, 4.595, 10.072], [4.785, 4.361, 5.51], [3.334, 8.518, 12.504], [9.872, 3.737, 10.336], [5.154, 2.581, 11.177], [0.302, 0.546, 9.679], [9.567, 6.902, 5.866], [0.423, 5.298, 12.188], [4.169, 7.139, 12.355], [6.804, 6.61, 11.358], [9.976, 4.324, 5.834], [4.895, 9.647, 8.555], [7.15, 6.618, 8.468], [6.222, 2.207, 5.673], [2.358, 0.657, 12.605], [1.191, 7.261, 10.62], [7.487, 4.775, 5.401], [0.604, 3.731, 7.959], [3.409, 4.463, 6.393], [5.507, 8.925, 7.236], [6.265, 3.812, 5.959], [7.086, 3.938, 12.747], [0.275, 0.602, 13.905], [0.049, 7.833, 8.256], [1.223, 1.897, 9.674], [2.859, 7.511, 6.855], [6.674, 9.358, 13.132], [9.984, 9.557, 6.255], [6.704, 2.555, 11.853], [9.77, 0.587, 6.748], [8.804, 3.501, 21.978], [1.811, 8.752, 21.985], [7.054, 10.165, 22.464], [3.554, 1.106, 23.992], [0.037, 1.267, 16.522], [10.306, 5.47, 18.232], [5.27, 3.498, 19.861], [5.306, 2.253, 23.566], [5.379, 4.281, 18.054], [2.695, 6.278, 15.273], [3.56, 8.797, 23.944], [1.468, 8.351, 18.701], [5.324, 1.123, 17.243], [1.808, 6.03, 22.176], [7.057, 6.356, 23.988], [1.731, 2.28, 18.093], [7.056, 4.915, 22.462], [1.807, 3.502, 21.981], [10.29, 4.728, 20.244], [5.309, 3.499, 21.98], [3.556, 10.165, 22.467], [8.268, 10.672, 14.951], [8.806, 8.75, 21.982], [3.702, 10.366, 17.124], [0.058, 6.356, 23.99], [5.305, 0.778, 22.178], [7.057, 1.107, 23.988], [0.172, 9.719, 20.189], [7.279, 7.591, 16.85], [1.767, 4.866, 18.568], [8.805, 2.253, 23.563], [3.558, 3.548, 23.938], [3.544, 7.554, 19.286], [1.808, 7.501, 23.568], [1.807, 0.78, 22.177], [0.056, 1.108, 23.99], [3.558, 6.354, 23.988], [7.074, 7.738, 18.984], [6.926, 2.154, 19.646], [3.69, 2.257, 19.829], [0.056, 10.166, 22.466], [3.557, 4.915, 22.462], [0.308, 0.709, 18.534], [2.593, 0.981, 15.995], [8.731, 3.277, 19.95], [8.889, 8.83, 19.859], [1.078, 6.914, 17.165], [3.648, 4.744, 20.364], [6.996, 9.771, 20.417], [5.307, 7.502, 23.564], [1.806, 2.252, 23.566], [0.056, 8.798, 23.941], [5.346, 8.234, 19.915], [1.008, 8.515, 14.84], [7.094, 4.602, 20.408], [8.806, 0.777, 22.176], [2.02, 3.37, 19.872], [5.305, 8.75, 21.979], [6.72, 0.439, 18.687], [10.18, 7.322, 19.288], [5.307, 6.027, 22.173], [0.046, 9.316, 17.414], [7.054, 8.798, 23.938], [2.169, 10.24, 18.617], [7.056, 3.549, 23.94], [7.403, 2.018, 16.57], [0.054, 3.549, 23.937], [0.056, 4.917, 22.463], [8.807, 7.502, 23.567], [8.807, 6.029, 22.176], [8.744, 0.114, 18.8], [10.113, 10.087, 15.562], [8.092, 7.966, 15.058], [8.082, 0.494, 12.231], [4.877, 6.496, 13.606], [0.987, 9.252, 12.465], [3.276, 3.758, 16.273], [1.894, 2.786, 14.332], [7.053, 9.693, 16.981], [8.726, 3.831, 12.818], [8.941, 3.911, 18.116], [8.63, 6.194, 17.108], [9.271, 9.074, 13.03], [5.804, 6.42, 16.552], [2.875, 8.462, 16.79], [6.603, 0.653, 15.692], [6.114, 1.368, 14.113], [0.008, 2.123, 19.952], [3.697, 5.797, 17.595], [4.501, -0.077, 13.232], [3.957, 4.543, 14.067], [1.751, 2.784, 16.306], [4.937, 10.001, 15.42], [4.925, 9.825, 18.928], [7.166, 4.352, 16.638]]}, "notes_on_the_results": {"known_limit": "Where our DFT code holds a lanthanide's 4f shell in the core, it uses pslibrary's PAW files with an added f projector. That projector was set by agreement with VASP, so a repeat in VASP isn't wholly independent. "}, "run_times": ["melt and quench of 2 cells with the learned potential PET-MAD, 64 runs (167 atoms): 3,200 to 5,192 s each on 4 vCPUs (AMD EPYC, Intel Xeon).", "r²SCAN relaxation in our DFT code, 128 runs (167 atoms): 168 to 844 s each on 16 vCPUs (AMD EPYC, Intel Xeon).", "HSE06 single point in our DFT code, 4 runs (167 atoms): 476 to 1,114 s each on 16 vCPUs (AMD EPYC, Intel Xeon)."]}